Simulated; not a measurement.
{"formula": "Ag2MnO2(PO4)", "space_group": "C2/m", "property": "Bader charges", "method": {"name": "r²SCAN+U (U = 1.7 eV on Mn), with Bader's analysis of the density", "program": "our DFT code", "known_error": "In our tests on over 100 crystals, our DFT code's and VASP's mean charges of an element differed by 0.01 e in the median, and by about 0.3 e at most, in perchlorates, where our DFT code's match a calculation with all the electrons."}, "notes": ["Sites are numbered by element in the order of the structure's list, and are given only where an element's atoms differ by 0.05 e or more.", "A Bader charge is not an oxidation state: in a salt it's usually smaller, and in an alloy it also counts how the atoms share the space.", "Our own script averages the atoms' charges, and gives any maximum of the density on a bond between two like atoms of a non-metal or metalloid to those atoms.", "Electrons between the atoms, as in an electride, count as an atom's unless the density has a maximum there.", "The remaining notes are on the crystal's structure and ground state.", "r²SCAN+U can choose the wrong magnetic order, or give one to a crystal that really has none."], "caution": "The crystal's structure or ground state is in some doubt; see the notes after the results.", "structure": {"cell": {"a": 12.725, "b": 6.348, "c": 5.935, "beta": 88.51}, "sites": [["Ag", "8j", 0.1362, 0.237, 0.0927], ["Mn", "4i", 0.1061, 0, 0.5624], ["P", "4i", 0.3517, 0, 0.3625], ["O", "4i", 0.0219, 0, 0.2969], ["O", "4i", 0.1784, 0, 0.8215], ["O", "4i", 0.2308, 0, 0.338], ["O", "4i", 0.4039, 0, 0.126], ["O", "8j", 0.1137, 0.3041, 0.507]], "relaxed_in": "r²SCAN+U (U = 1.7 eV on Mn)", "starting_structure": "a calculated one from the Open Quantum Materials Database"}, "values": {"mean_charges_e": {"Ag": 0.87, "Mn": 2.03, "P": 3.88, "O": -1.27}, "charges_of_unlike_sites_e": {"O1": -1.0, "O2": -0.91, "O3": -1.46, "O4": -1.4, "O5": -1.43}, "mean_basin_volumes_Å3": {"Ag": 17.0, "Mn": 6.9, "P": 2.8, "O": 12.7}}, "ground_state": {"method": "r²SCAN+U", "program": "our DFT code", "energy_above_hull_meV_per_atom": 90, "magnetic_order": "ferromagnetic", "kind_of_order_is_decided_in_this_method": false}, "notes_on_the_results": {"notes": ["The remaining notes are on the crystal's structure and ground state.", "Started from a learned potential's guess instead, DFT relaxes the crystal into another form, with space group C2/m and 12.13 Å³ per atom, which is 6 meV per atom lower, and which the energy above the hull doesn't count.", "The crystal comes out as a metal with its U, which suits insulators: a U favours moments, and an order of charges or orbitals that would open a gap can be missed."]}, "run_times": {"this_property": ["Our DFT code, r²SCAN+U single point with Bader charges (20 atoms, 400 k-points, spin-polarised): 79 s on 16 vCPUs (AMD EPYC)."]}}